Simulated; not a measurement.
{"material": "amorphous SiO₂/largely crystalline HfO₂ with an oxide layer of 50% Ba and 50% Te", "family": "dipole layers between amorphous silica and largely crystalline hafnia", "design": {"dopant": "Te", "codopant": "Ba", "share": 50}, "added_cations_1e14_per_cm2": {"Ba": 3.63, "Te": 3.63}, "method": "Learned potentials made this structure. NEP89 quenched the two films, and PET-MAD relaxed them, and then, with every mass set to 25 u, melted the middle of the stack at 5000 K, held it at 3200 K for 4.5 ps, cooled it to 1400 K in 9 ps and then to 100 K, and relaxed it. r²SCAN at 500 eV (PAW, Γ point, dipole correction) then relaxed it for up to 12 steps, towards 0.12 eV/Å. Atoms tagged 0 stayed where the potentials put them, and those tagged 2 moved as one body. The undoped stacks' and crystalline oxides' values were calculated beforehand in the DFT code, with the same PAW files. A threshold shift is the vacuum step of a blank, which is the same stack with a layer of HfO₂, less this stack's.", "check_against_measurements": "This method missed its check: for six elements, differences between mean shifts were 0.32 V off, where 0.25 was allowed and predicting no change gives 0.44. That supports a large change's direction, and not its size. The other quantities are unchecked. No measured shift was compared for Ba. No measured shift was compared for Te.", "limits": "There is no silicon channel, gate metal or fixed charge, and the layer was put at the interface by hand. The potentials have no explicit long-range electrostatics. PET-MAD's energies favour large dipoles more than r²SCAN's do, so it probably exaggerates differences between layers. The slab's free faces can set its gap. The melt's height is fixed by an assumed volume for each oxide, which the added thickness mostly repeats.", "note": "This is one small glass. Its step scatters from glass to glass by 0.6 to 1.2 V, depending on the layer, so only the mean of many is a prediction. A state's shares are as the DFT code divides it among the atoms, and another division would give other shares.", "zero_of_the_shifts": "The blank only adds HfO₂ to HfO₂, which should shift nothing, yet its vacuum step lies 0.26 ± 0.05 V from that of the stack with no layer, for an unknown cause. So the zero of these shifts is unsure by about that much, and those from the blank were mostly more negative than the measured ones.", "threshold_shift_of_all_cells_V": {"mean": -1.042, "standard_error": 0.08, "cells": 127, "mean_from_the_stack_with_no_layer": -0.766}, "r2SCAN": {"vacuum_step_hafnia_less_silica_eV": -0.594, "slab_gap_eV": 3.564, "highest_filled_state_shares": {"Si": 0.01, "O": 0.8, "Hf": 0.04, "Te": 0.15, "Ba": 0.01}, "lowest_empty_state_shares": {"Si": 0.02, "O": 0.47, "Hf": 0.01, "Te": 0.47, "Ba": 0.02}, "threshold_shift_V": -1.238, "largest_force_left_eV_per_angstrom": 0.092, "dopants": {"Ba": {"effective_coordination_number": 5.29, "oxygen_bond_angstrom": 2.708, "share_of_its_oxygens_on_Si": 0.47, "share_of_its_oxygens_on_Hf": 0.58}, "Te": {"effective_coordination_number": 3.71, "oxygen_bond_angstrom": 1.977, "share_of_its_oxygens_on_Si": 0.25, "share_of_its_oxygens_on_Hf": 0.75}}, "Si_O_Si_bridges": 42, "oxygens_on_one_Si": 12, "O_O_bonds": 0}, "structure_from_the_learned_potentials": {"cell_angstrom": [10.5, 10.5, 30.0], "elements": "Si O O O O Si O Si O O O O O O O O Si O O O O Si Si O Si Si Si Si O O O O O O O O O Si O O O Si Si O O O Si O Si Si Si Si O O Si O O O O O O O Si Si O O Si Si O Si O O Hf O O O Hf O O Hf O Hf Hf Hf O O O Hf Hf Hf O O O O O O O O O O O Hf O Hf Hf O O O Hf Hf O Hf O Hf O O O O O Hf Hf O O O O O Hf O O O O Hf Hf O Hf O O O O O O O Hf Hf O O Te O O O O Te O Ba O O Te O O Te Ba O Ba Ba", "tags": "11111001100110100000000001110111011111111100100110011011011010110000000121211111112121121212121212212222112111111121222221222111221221112222122211111111111111111111", "positions_angstrom": [[1.239, 9.443, 11.342], [5.668, 2.904, 10.203], [2.29, 9.68, 17.343], [10.37, 10.059, 12.124], [4.321, 0.446, 10.329], [8.188, 0.898, 6.838], [1.486, 5.811, 5.19], [4.477, 1.979, 10.815], [0.748, 8.044, 10.707], [5.612, 6.841, 7.186], [10.018, 4.666, 8.449], [8.214, 3.266, 9.774], [9.762, 1.905, 14.141], [2.063, 1.444, 7.81], [8.663, 9.122, 10.432], [3.98, 1.221, 5.861], [5.26, 0.381, 6.432], [0.76, 6.857, 7.505], [5.217, 0.581, 8.032], [10.128, 4.132, 5.942], [8.543, 2.496, 7.165], [6.962, 6.324, 7.985], [1.515, 7.2, 6.099], [6.756, 0.891, 6.026], [4.861, 9.972, 9.14], [0.588, 6.472, 11.064], [9.322, 2.262, 10.415], [6.683, 9.706, 14.142], [9.312, 0.175, 5.864], [1.742, 1.981, 13.067], [7.076, 4.57, 11.725], [1.543, 6.222, 12.342], [3.102, 7.544, 6.312], [2.361, 9.341, 12.459], [3.025, 2.761, 10.79], [9.834, 8.686, 16.576], [6.22, 9.344, 9.746], [0.224, 2.676, 13.15], [1.546, 10.429, 10.06], [10.285, 1.654, 9.262], [6.543, 5.37, 9.283], [3.001, 2.808, 12.44], [1.259, 4.335, 5.903], [4.125, 8.691, 8.447], [1.372, 5.705, 9.842], [7.865, 5.227, 7.119], [2.407, 1.551, 6.179], [4.495, 2.06, 12.509], [9.617, 7.416, 17.46], [0.943, 5.465, 8.326], [9.067, 4.085, 7.198], [7.704, 9.16, 9.137], [8.405, 6.365, 16.877], [0.387, 9.993, 7.729], [8.796, 10.131, 11.695], [7.847, 9.777, 12.934], [1.448, 0.438, 5.483], [8.412, 1.12, 11.159], [0.519, 4.173, 13.746], [7.754, 7.709, 8.418], [10.19, 2.906, 11.618], [8.077, 10.421, 8.184], [6.851, 4.041, 10.188], [1.788, 5.231, 13.579], [0.643, 8.482, 5.546], [5.111, 9.277, 6.107], [0.287, 9.986, 6.106], [4.492, 8.036, 6.99], [2.027, 2.975, 5.446], [0.948, 0.635, 8.73], [1.867, 4.512, 7.406], [9.581, 5.998, 11.341], [8.438, 9.691, 23.272], [2.339, 2.767, 17.226], [4.557, 9.684, 24.758], [6.276, 2.313, 20.71], [9.851, 0.741, 20.591], [6.306, 1.378, 17.982], [8.588, 0.973, 19.086], [3.622, 8.132, 16.898], [5.145, 9.412, 17.335], [7.334, 6.044, 18.776], [0.603, 0.93, 24.369], [2.238, 6.076, 19.342], [7.323, 0.942, 22.989], [8.599, 6.156, 21.12], [0.521, 9.372, 20.126], [5.855, 0.937, 24.382], [9.742, 7.916, 20.702], [3.195, 6.175, 23.278], [3.473, 9.772, 21.104], [1.748, 9.677, 24.796], [8.669, 4.443, 19.108], [4.557, 6.179, 24.76], [6.293, 4.206, 18.429], [1.75, 6.175, 24.797], [3.651, 1.024, 19.005], [7.002, 6.191, 24.81], [1.752, 2.676, 24.796], [3.338, 6.42, 21.07], [4.607, 4.435, 22.794], [0.605, 7.928, 24.373], [4.603, 0.932, 22.797], [0.604, 4.428, 24.372], [2.474, 2.794, 19.189], [0.472, 6.636, 17.95], [4.56, 2.687, 24.751], [6.014, 6.555, 13.302], [7.493, 2.676, 19.296], [2.253, 10.009, 19.286], [0.629, 6.42, 20.669], [4.734, 1.109, 20.756], [6.086, 4.577, 15.618], [9.947, 4.65, 20.686], [9.85, 0.942, 22.785], [3.323, 2.486, 21.132], [9.855, 7.936, 22.789], [4.608, 7.927, 22.8], [9.808, 9.691, 24.743], [5.854, 4.437, 24.384], [8.44, 6.191, 23.278], [5.749, 6.457, 17.409], [7.325, 7.939, 22.992], [7.003, 2.688, 24.804], [7.0, 9.689, 24.802], [8.692, 9.646, 21.194], [4.592, 7.937, 20.688], [5.827, 9.87, 19.95], [2.076, 0.927, 22.981], [9.809, 6.186, 24.751], [9.054, 2.698, 20.998], [8.438, 2.692, 23.274], [3.193, 9.678, 23.279], [1.076, 1.287, 19.672], [6.715, 6.52, 15.284], [6.143, 6.994, 20.011], [9.852, 4.439, 22.788], [2.081, 7.926, 22.988], [7.325, 4.444, 22.994], [2.077, 4.427, 22.983], [1.046, 4.237, 19.482], [9.811, 2.687, 24.745], [5.856, 7.935, 24.387], [3.193, 2.679, 23.274], [4.717, 7.292, 15.302], [3.024, 9.042, 15.057], [6.732, 10.041, 18.262], [6.468, 0.626, 14.842], [3.637, 4.525, 19.106], [3.222, 8.072, 19.114], [8.312, 5.797, 13.963], [3.885, 8.04, 13.645], [8.758, 7.682, 18.905], [7.22, 2.878, 13.964], [3.055, 4.245, 13.146], [7.176, 8.502, 15.084], [7.695, 6.386, 12.276], [5.243, 9.356, 13.356], [1.966, 5.983, 14.937], [4.721, 4.769, 17.269], [4.085, 1.105, 16.204], [3.11, 6.213, 17.39], [0.479, 9.942, 14.885], [0.513, 4.477, 16.485]]}, "structure_after_r2SCAN": {"cell_angstrom": [10.5, 10.5, 30.0], "elements": "Si O O O O Si O Si O O O O O O O O Si O O O O Si Si O Si Si Si Si O O O O O O O O O Si O O O Si Si O O O Si O Si Si Si Si O O Si O O O O O O O Si Si O O Si Si O Si O O Hf O O O Hf O O Hf O Hf Hf Hf O O O Hf Hf Hf O O O O O O O O O O O Hf O Hf Hf O O O Hf Hf O Hf O Hf O O O O O Hf Hf O O O O O Hf O O O O Hf Hf O Hf O O O O O O O Hf Hf O O Te O O O O Te O Ba O O Te O O Te Ba O Ba Ba", "tags": "11111001100110100000000001110111011111111100100110011011011010110000000121211111112121121212121212212222112111111121222221222111221221112222122211111111111111111111", "positions_angstrom": [[1.278, 9.493, 11.319], [5.734, 2.901, 10.184], [2.341, 9.794, 17.226], [10.418, 10.111, 12.093], [4.355, 0.461, 10.334], [8.188, 0.898, 6.838], [1.486, 5.811, 5.19], [4.531, 1.998, 10.798], [0.789, 8.106, 10.654], [5.612, 6.841, 7.186], [10.018, 4.666, 8.449], [8.258, 3.306, 9.772], [9.859, 2.057, 14.125], [2.063, 1.444, 7.81], [8.675, 9.172, 10.429], [3.98, 1.221, 5.861], [5.26, 0.381, 6.432], [0.76, 6.857, 7.505], [5.217, 0.581, 8.032], [10.128, 4.132, 5.942], [8.543, 2.496, 7.165], [6.962, 6.324, 7.985], [1.515, 7.2, 6.099], [6.756, 0.891, 6.026], [4.861, 9.972, 9.14], [0.66, 6.536, 11.031], [9.365, 2.304, 10.414], [6.747, 9.817, 14.13], [9.312, 0.175, 5.864], [1.823, 2.094, 13.042], [7.123, 4.616, 11.713], [1.669, 6.348, 12.274], [3.102, 7.544, 6.312], [2.409, 9.421, 12.426], [3.098, 2.811, 10.747], [9.842, 8.837, 16.476], [6.221, 9.334, 9.736], [0.313, 2.804, 13.112], [1.6, 10.47, 10.041], [10.284, 1.653, 9.249], [6.551, 5.376, 9.277], [3.083, 2.899, 12.395], [1.259, 4.335, 5.903], [4.125, 8.691, 8.447], [1.415, 5.729, 9.82], [7.865, 5.227, 7.119], [2.407, 1.551, 6.179], [4.554, 2.117, 12.486], [9.646, 7.561, 17.357], [0.943, 5.465, 8.326], [9.067, 4.085, 7.198], [7.71, 9.163, 9.14], [8.45, 6.489, 16.785], [0.387, 9.993, 7.729], [8.841, 10.182, 11.688], [7.918, 9.819, 12.938], [1.448, 0.438, 5.483], [8.456, 1.18, 11.183], [0.626, 4.313, 13.652], [7.754, 7.709, 8.418], [10.272, 2.967, 11.575], [8.077, 10.421, 8.184], [6.889, 4.062, 10.19], [1.909, 5.35, 13.501], [0.643, 8.482, 5.546], [5.111, 9.277, 6.107], [0.287, 9.986, 6.106], [4.492, 8.036, 6.99], [2.027, 2.975, 5.446], [0.948, 0.635, 8.73], [1.867, 4.512, 7.406], [9.676, 6.033, 11.342], [8.501, 9.827, 23.144], [2.379, 2.882, 17.107], [4.62, 9.82, 24.63], [6.351, 2.41, 20.59], [9.909, 0.867, 20.461], [6.367, 1.499, 17.872], [8.693, 1.124, 18.927], [3.686, 8.228, 16.805], [5.199, 9.551, 17.216], [7.402, 6.169, 18.702], [0.666, 1.066, 24.241], [2.309, 6.196, 19.256], [7.386, 1.078, 22.861], [8.65, 6.286, 20.971], [0.572, 9.497, 19.984], [5.918, 1.073, 24.254], [9.803, 8.052, 20.575], [3.258, 6.311, 23.15], [3.523, 9.913, 20.976], [1.811, 9.813, 24.668], [8.736, 4.564, 18.978], [4.62, 6.315, 24.632], [6.338, 4.341, 18.345], [1.812, 6.31, 24.668], [3.713, 1.152, 18.867], [7.065, 6.327, 24.682], [1.815, 2.812, 24.668], [3.406, 6.564, 20.948], [4.67, 4.57, 22.666], [0.668, 8.064, 24.245], [4.666, 1.068, 22.669], [0.667, 4.563, 24.244], [2.523, 2.909, 19.064], [0.499, 6.792, 17.854], [4.623, 2.822, 24.623], [6.114, 6.685, 13.222], [7.556, 2.792, 19.178], [2.309, 10.135, 19.166], [0.685, 6.546, 20.558], [4.786, 1.235, 20.631], [6.175, 4.697, 15.561], [10.002, 4.78, 20.56], [9.913, 1.078, 22.657], [3.386, 2.613, 21.001], [9.918, 8.072, 22.661], [4.67, 8.063, 22.672], [9.87, 9.827, 24.615], [5.917, 4.573, 24.256], [8.503, 6.326, 23.15], [5.779, 6.585, 17.342], [7.388, 8.075, 22.864], [7.066, 2.824, 24.676], [7.063, 9.824, 24.673], [8.752, 9.78, 21.063], [4.663, 8.086, 20.574], [5.883, 9.994, 19.814], [2.139, 1.063, 22.853], [9.872, 6.321, 24.623], [9.1, 2.826, 20.878], [8.501, 2.827, 23.145], [3.256, 9.814, 23.151], [1.145, 1.407, 19.562], [6.784, 6.639, 15.216], [6.205, 7.14, 19.913], [9.915, 4.575, 22.66], [2.144, 8.062, 22.86], [7.388, 4.58, 22.866], [2.14, 4.563, 22.855], [1.11, 4.365, 19.369], [9.874, 2.823, 24.617], [5.919, 8.07, 24.259], [3.256, 2.815, 23.146], [4.77, 7.378, 15.207], [3.106, 9.141, 14.967], [6.78, 10.162, 18.126], [6.57, 0.75, 14.807], [3.71, 4.634, 19.007], [3.308, 8.203, 18.992], [8.385, 5.905, 13.891], [3.967, 8.16, 13.562], [8.787, 7.835, 18.791], [7.319, 2.987, 13.968], [3.161, 4.352, 13.062], [7.192, 8.626, 15.105], [7.757, 6.448, 12.202], [5.308, 9.497, 13.339], [2.092, 6.115, 14.848], [4.786, 4.884, 17.191], [4.13, 1.218, 16.09], [3.14, 6.319, 17.295], [0.586, 10.102, 14.866], [0.604, 4.652, 16.399]]}, "run_times": ["melt and quench of 2 cells with the learned potential PET-MAD, 64 runs (164 atoms): 2,436 to 5,922 s each on 4 vCPUs (AMD EPYC, Intel Xeon).", "r²SCAN relaxation, 127 runs (164 atoms): 134 to 1,048 s each on 16 vCPUs (AMD EPYC, Intel Xeon).", "HSE06 single point, 4 runs (164 atoms): 400 to 877 s each on 16 vCPUs (AMD EPYC, Intel Xeon)."]}